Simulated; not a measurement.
{"formula": "Zr3Fe", "space_group": "Pnma", "property": "relaxed structure and formation energy", "method": {"name": "r²SCAN", "program": "dft", "known_error": "On magnetic metals in our tests, it missed measured formation enthalpies by 0.08 eV per atom and volumes by 2% on average. Its competing phases and elements may have used any of our builds. Put on one zero, their energies agreed within 0.13 meV per atom in nine of ten, but about one magnetic run in fifty ended in another state."}, "notes": ["A learned potential took the relaxation's first steps, and DFT finished it. No distortion of lower symmetry was looked for, except any that an order of spins or orbitals brings, so the crystal may be unstable against one.", "The hull is built from a list of measured and predicted phases of these elements, in the same method. Most of those were relaxed by a learned potential and then loosely by DFT, which in a few left the potential's cell as it was.", "In our tests the cohesive energies of 22 transition metals missed by 0.4 eV per atom on average, and a compound carries its elements' errors in proportion.", "The states at the Fermi level are averaged over about 0.1 eV.", "A label such as Zr1 counts that element's sites, in the structure's order.", "The formation energy is relative to ω-Zr (lower in r²SCAN than its usual form) and ferromagnetic bcc Fe.", "r²SCAN puts the magnetic metals Cr, Fe and Co too low in energy beside many of their compounds, so one that has been made can seem unstable, most of all where that element is among its competing phases. In our tests, the formation energies of CoSb, Co₂P, Zr₂Co, HfCo₂, FeGe, FeSi and Cr₃Si lay about 0.1 to 0.2 eV per atom above measured ones, but those of Pt's alloys with Cr or Fe (CrPt₃, FePt, FePt₃ and Fe₃Pt) lay about as far below.", "r²SCAN can give a metal moments that are too large, or that the real one lacks, and can choose the wrong order."], "values": {"formation_energy_eV_per_atom": 0.038, "energy_above_hull_meV_per_atom": 113, "cohesive_energy_eV_per_atom": 5.4, "band_gap_eV": 0.0, "states_at_fermi_level_per_eV_per_atom": 0.92, "unenhanced_sommerfeld_coefficient_mJ_per_K2_per_mol_of_atoms": 2.16, "density_g_per_cm3": 6.77, "volume_Å3_per_atom": 20.2, "magnetic_order": "antiferromagnetic", "kind_of_order_is_decided_in_this_method": true, "net_moment_μB_per_formula_unit": 0.0, "dimensions_of_bonding": 3, "is_polar": false, "nearest_neighbours_Å": {"Zr–Fe": 2.48}, "neighbours": {"Zr1": "2 Fe at 2.48 and 2.62 Å (141° apart) and 12 Zr at 3.30 to 3.59 Å [1 more Fe at 3.46 Å]", "Zr2": "3 Fe (1 at 2.54, 1 at 2.61 and 1 at 3.17 Å, the nearest two 93° apart) and 11 Zr at 3.18 to 3.59 Å", "Fe": "8 Zr (6 at 2.48 to 2.62 and 2 at 3.17 Å)"}, "shortest_distances_of_other_pairs_Å": {"Fe–Fe": 3.74}, "lowest_mixture_of_other_formulas": [{"formula": "Zr", "share_of_atoms": 0.625}, {"formula": "ZrFe2", "space_group": "Fd-3m", "share_of_atoms": 0.375, "formation_energy_eV_per_atom": -0.199, "structure_is_from": "the Materials Project"}], "energy_above_that_mixture_meV_per_atom": 113}, "measured": ["Measured on Zr3Fe (Cmcm): volume 20.09 Å³/atom (diffraction)."], "structure": {"cell": {"a": 6.195, "b": 9.033, "c": 5.777}, "sites": [["Zr", "4c", 0.0399, 0.25, 0.1445], ["Zr", "8d", 0.178, 0.0624, 0.6724], ["Fe", "4c", 0.3877, 0.25, 0.9321]], "relaxed_in": "r²SCAN", "before_relaxation": {"source": "a calculated one from the Alexandria database", "space_group": "Pnma", "cell": {"a": 6.224, "b": 9.03, "c": 5.759}, "sites": [["Zr", "4c", 0.04, 0.25, 0.1455], ["Zr", "8d", 0.1818, 0.0619, 0.6684], ["Fe", "4c", 0.3885, 0.25, 0.9275]]}}, "notes_on_the_results": {"notes": ["Another structure of this formula, a measured one (COD 1527778) in space group Cmcm, lies 32 meV per atom below the crystal. That structure has a formation energy of 0.006 eV per atom and 20.2 Å³ per atom, and is listed with 8 atoms in its primitive cell. On its own mesh of k-points, that structure's gap is zero in r²SCAN."]}, "run_times": {"relaxation_and_ground_state": ["The learned potential PET-OMat, first guess at the structure, which DFT may not use (16 atoms): 10 s on 4 vCPUs (AMD EPYC).", "r²SCAN single point, 3 runs (16 atoms): from 43 s (150 k-points, light settings) to 61 s (36 k-points, spin-polarised) on 4 vCPUs (Intel Xeon), summing to 2.5 min.", "r²SCAN single point, 35 runs: from 13 s (16 atoms, 120 k-points, spin-polarised, light settings) to 5.2 min (32 atoms, 75 k-points, spin-polarised, light settings) on 16 vCPUs, summing to 50 min.", "r²SCAN relaxation, 9 runs: from 16 s (16 atoms, 120 k-points, 3 steps) to 3.1 min (16 atoms, 96 k-points, spin-polarised, 9 steps) on 16 vCPUs, summing to 15 min.", "r²SCAN single point with band energies (32 atoms, 144 k-points, bands at 124 k-points, spin-polarised): 5.0 min on 16 vCPUs (Intel Xeon).", "Together these used 19 vCPU-hours."]}}